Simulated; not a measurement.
{"formula": "Ti2CoGe2", "space_group": "C2/m", "property": "orbital make-up of the electronic states", "method": {"name": "r²SCAN, with Löwdin's projections of the states", "program": "our DFT code", "known_error": "In our tests on 61 crystals, our DFT code and VASP agreed within 0.05 eV on a centre and 1 point on a share nine times in ten, but another choice of orbitals often changes a share by 10 to 60% of itself, and typically moves a centre by 0.1 eV, or by 0.3 for an early metal's d and 0.7 for a metal's p."}, "notes": ["Our DFT code projects the states on free atoms' orbitals, made orthogonal by Löwdin's method, and our own script averages over energy, so counts and shares are approximate.", "A shell's centre is the mean energy of the middle 80% of its filled states, over all its element's atoms, and its marks are the means around their 10% and 90% points. Its count includes its share of the bonds, so a formally empty shell has one too.", "Energies are from the Fermi level, and states are counted down to −12 eV, or −17 for Ti 3d, Ge 4s and Ge 4p. A shell may have gaps between its marks, so its centre is a mean and needn't be a level. Weight in a distant band can pull a mark far out, and the centre too.", "Densities of states are of both spins, and are converged to about 5%, except beside narrow peaks and in dips. Those at the Fermi level are averaged over about 0.1 eV, so beside a steep edge they take in its tail.", "The rest of the states lies in shells that aren't named, such as most elements' outer s, or in no orbital, as between the atoms. Most metals' empty p shells aren't projected on, so their neighbours' counts and shares take in part of that weight.", "The remaining notes are on the crystal's structure and ground state.", "r²SCAN puts the magnetic metals Cr, Fe and Co too low in energy beside many of their compounds, so one that has been made can seem unstable, most of all where that element is among its competing phases."], "values": {"filled_shells": {"Ti 3d": {"electrons_per_atom": 2.9, "centre_eV": -1.86, "lower_mark_eV": -5.2, "upper_mark_eV": -0.3}, "Co 3d": {"electrons_per_atom": 8.0, "centre_eV": -1.95, "lower_mark_eV": -3.7, "upper_mark_eV": -0.7}, "Ge 4s": {"electrons_per_atom": 1.4, "centre_eV": -9.42, "lower_mark_eV": -11.4, "upper_mark_eV": -5.2}, "Ge 4p": {"electrons_per_atom": 3.1, "centre_eV": -3.67, "lower_mark_eV": -6.9, "upper_mark_eV": -1.4}}, "states_at_the_fermi_level_per_eV_per_atom": 0.67, "mean_states_per_eV_per_atom_in_ranges_from_the_fermi_level": {"−1.5 to 0 eV": 0.85, "−0.3 to 0 eV": 0.78, "0 to 0.3 eV": 0.58, "0 to 1.5 eV": 0.78}, "shares_at_the_fermi_level_percent": {"Ti 3d": 60, "Co 3d": 28, "Ge 4p": 8, "Ge 4s": 1, "the rest": 4}, "states_at_the_fermi_level_per_eV_per_atom_of_its_element": {"Ti 3d": 1.0, "Co 3d": 0.93, "Ge 4s": 0.01, "Ge 4p": 0.13}}, "structure": {"cell": {"a": 9.375, "b": 3.794, "c": 9.205, "beta": 116.26}, "sites": [["Ti", "4i", 0.0073, 0, 0.1731], ["Ti", "4i", 0.1806, 0, 0.6162], ["Co", "4i", 0.2859, 0, 0.1729], ["Ge", "4i", 0.3481, 0, 0.9456], ["Ge", "4i", 0.4591, 0, 0.616]], "relaxed_in": "r²SCAN", "starting_structure": "a guess, made by putting other elements into a structure that a learned potential had relaxed, and scaling its cell"}, "ground_state": {"method": "r²SCAN", "program": "our DFT code", "energy_above_hull_meV_per_atom": 72, "magnetic_order": "none"}, "notes_on_the_results": {"notes": ["Within 1.5 eV of the Fermi level the density of states, per eV and atom and averaged over about 0.1 eV, is highest (1.33) at the upper end of that range. Within 1.5 eV of the Fermi level it is lowest (0.48) at +0.90 eV."]}, "run_times": {"this_property": ["Our DFT code, r²SCAN single point with density of states (10 atoms, 10×10×10 k-mesh, 19×19×19 k-mesh for the density of states): 1.9 min on 16 vCPUs (AMD EPYC)."]}}